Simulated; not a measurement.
{"formula": "TlSc2PuO8", "space_group": "Cmmm", "property": "electric field gradients and quadrupole couplings", "method": {"name": "r²SCAN", "program": "dft", "known_error": "In our tests on 74 crystals, none a known magnet or with a U, 83 quadrupole couplings lay typically 10% from the measured ones, but small ones can be far off, and in four salts with nearly degenerate d orbitals Fe's Mössbauer splittings were mostly 1.6 to 3 times too large."}, "notes": ["The gradients are for atoms at rest. Vzz is the tensor's principal value of largest size. A coupling is the size of eQVzz/h, for the isotope's tabulated quadrupole moment Q (Stone, IAEA, INDC(NDS)-0833, 2021). A site's number counts its element's sites in the structure's order.", "Spin–orbit coupling is left out, which can move the gradients at and beside Tl and Pu. In our tests it moved some heavy elements' by next to nothing, and Bi's in Bi₂Se₃ by over half.", "We haven't compared a gradient at Tl with measurement, so the known error doesn't cover it.", "The gradients are those of the magnetic state, whose order, uneven filling of the orbitals or slight distortion can give a site a gradient or an asymmetry that the structure's symmetry forbids. Where it makes a site's atoms differ, the largest is given. An NQR line leaves out the hyperfine field of that order, which would split it.", "The remaining notes are on the crystal's structure and ground state.", "A partly filled 5f shell has several states in r²SCAN, and a calculation can end in one that is up to 0.1 eV per atom above the lowest, with another gap and another ranking of the magnetic orders.", "r²SCAN puts the filled 5f levels of plutonium too high and the empty ones too low, so the real gap may be much wider than r²SCAN's, as it was by 1.5 to 2 eV in our tests of three dioxides.", "With spin–orbit coupling a gap in r²SCAN is usually too narrow, so it needn't be nearer the real one than the gap without.", "r²SCAN can choose the wrong magnetic order, or give one to a crystal that really has none."], "caution": "Some of these results are doubtful; see the notes after them.", "structure": {"cell": {"a": 6.682, "b": 6.953, "c": 6.746}, "sites": [["Tl", "2a", 0, 0, 0], ["Sc", "4l", 0, 0.5, 0.243], ["Pu", "2d", 0, 0, 0.5], ["O", "4g", 0.3104, 0, 0], ["O", "4h", 0.2973, 0, 0.5], ["O", "8n", 0, 0.1997, 0.2849]], "relaxed_in": "r²SCAN", "starting_structure": "a calculated one from the Alexandria database"}, "values": {"sites": {"Tl": {"Vzz_1e21_V_per_m2": -41.8, "asymmetry": 0.54}, "Sc": {"Vzz_1e21_V_per_m2": 2.82, "asymmetry": 0.79, "Vzz_axis": "along a", "isotope": "45Sc", "quadrupole_coupling_size_MHz": 15.0, "highest_NQR_line_MHz": 3.0}, "Pu": {"Vzz_1e21_V_per_m2": null}, "O1": {"Vzz_1e21_V_per_m2": 9.88, "asymmetry": 0.15, "isotope": "17O", "quadrupole_coupling_size_MHz": 6.12, "highest_NQR_line_MHz": 1.83}, "O2": {"Vzz_1e21_V_per_m2": 5.22, "asymmetry": 0.59, "isotope": "17O", "quadrupole_coupling_size_MHz": 3.23, "highest_NQR_line_MHz": 0.915}, "O3": {"Vzz_1e21_V_per_m2": -4.32, "asymmetry": 0.98, "isotope": "17O", "quadrupole_coupling_size_MHz": 2.67, "highest_NQR_line_MHz": 0.71}}}, "ground_state": {"method": "r²SCAN", "program": "dft", "energy_above_hull_meV_per_atom": 80, "magnetic_order": "antiferromagnetic"}, "notes_on_the_results": {"notes": ["In 10²¹ V/m², Vzz comes out as +3.3 (asymmetry 0.77) at Pu. That isn't given as a value, since the f shell may be partly filled, and this calculation can't be relied on for which of its orbitals are filled.", "Where the asymmetry is near 1, Vzz's sign and axis say little.", "The remaining notes are on the crystal's structure and ground state.", "The ground state's moments on plutonium are the spins alone, without the orbital moments that spin–orbit coupling brings. The real moments on plutonium, and their order, may be quite different, or they may vanish."]}, "run_times": {"this_property": ["r²SCAN single point with electric field gradients (24 atoms, 128 k-points, spin-polarised): 14 s on 16 vCPUs (AMD EPYC)."]}}